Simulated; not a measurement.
{"formula": "Ni2RhPd", "space_group": "I4/mmm", "property": "plasma frequency and Fermi velocity", "method": {"name": "r²SCAN", "program": "The DFT code and BoltzTraP2 26.3.1", "known_error": "In our tests on 28 metals, its plasma frequencies missed the measured ones by 13% in the median and were mostly too high, most of all in the magnets Fe and FeSn, at 1.7 and 2.6 times the measured."}, "notes": ["BoltzTraP2 interpolated the bands from 2266 irreducible k-points. The sums over the Fermi surface are at 300 K, without spin–orbit coupling. The plasma frequency is Drude's, unscreened. All electrons are taken to have one mean free path λ, which isn't calculated. Correlations that make electrons heavier are left out.", "These are the figures of the magnetic order that is given, and can change much with that order.", "The remaining notes are on the crystal's structure and ground state.", "r²SCAN can give a metal moments that are too large, or that the real one lacks, and can choose the wrong order."], "caution": "The crystal's structure or ground state is in some doubt; see the notes after the results.", "values": {"plasma_frequency_eV": 6.18, "rms_fermi_velocity_1e5_m_per_s": 4.19, "resistivity_times_mean_free_path_1e-16_ohm_m2": 6.51, "lowest_plasma_frequency_eV": 5.75, "highest_plasma_frequency_eV": 6.38, "resistivity_times_mean_free_path_along_best_axis_1e-16_ohm_m2": 5.94, "resistivity_times_mean_free_path_along_worst_axis_1e-16_ohm_m2": 8.06, "spin_polarisation_of_current_percent": 22}, "structure": {"cell": {"a": 3.761, "c": 7.156}, "sites": [["Ni", "4d", 0, 0.5, 0.25], ["Rh", "2a", 0, 0, 0], ["Pd", "2b", 0, 0, 0.5]], "relaxed_in": "r²SCAN", "starting_structure": "a calculated one from the Alexandria database"}, "ground_state": {"method": "r²SCAN", "program": "dft", "energy_above_hull_meV_per_atom": 56, "magnetic_order": "ferromagnetic"}, "notes_on_the_results": {"notes": ["The plasma frequency is 6.38 eV in the ab plane and 5.75 along c, with a root mean square of 6.18.", "The resistivity times λ is 5.94 × 10⁻¹⁶ Ω m² in the ab plane and 8.06 along c, with a harmonic mean of 6.51.", "The mean plasma frequency is 4.81 eV for the majority spin and 3.87 eV for the minority spin, which add in squares. In these sums the two spins have 0.18 and 0.87 states per eV and atom, with root-mean-square velocities of 7.85 and 2.88 × 10⁵ m/s. With one relaxation time, the current's spin polarisation is 22%, in favour of the majority spin.", "The remaining notes are on the crystal's structure and ground state.", "The ground state leaves out spin–orbit coupling, which is strong on Rh, and can change or remove the moments, and with them the order and any gap."]}, "run_times": {"this_property": ["r²SCAN single point with band energies, 10 runs (4 atoms, 4,500 k-points, spin-polarised): from 12 s (bands at 320 k-points) to 34 s (bands at 755 k-points) on 16 vCPUs (Intel Xeon), summing to 3.1 min.", "BoltzTraP2, band interpolation and Boltzmann transport, 4 runs (4 atoms, 15 bands): from 23 s (163 irreducible k-points) to 59 s (2,266 irreducible k-points) on 4 vCPUs (AMD EPYC), summing to 2.3 min.", "Together these used 58 vCPU-minutes."]}}